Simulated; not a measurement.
{"formula": "Cs2TlCaCl5", "space_group": "P4/mmm", "property": "band gap", "method": {"name": "HSE06, without phonons or spin–orbit coupling, but for the values that name the coupling", "program": "dft", "known_error": "In our tests on ten halides of Tl or Pb, HSE06 without spin–orbit coupling missed the measured gap by 0.3 eV on average, either way."}, "notes": ["The change that spin–orbit coupling makes to the gap is from HSE06 made self-consistent with it.", "In our tests on five halides of Tl or Pb, HSE06's gap with the coupling was 0.4 to 1.0 eV narrower than the measured one."], "structure": {"cell": {"a": 5.219, "c": 11.706}, "sites": [["Cs", "2g", 0, 0, 0.2851], ["Tl", "1c", 0.5, 0.5, 0], ["Ca", "1d", 0.5, 0.5, 0.5], ["Cl", "1a", 0, 0, 0], ["Cl", "2e", 0, 0.5, 0.5], ["Cl", "2h", 0.5, 0.5, 0.2653]], "relaxed_in": "r²SCAN+rVV10", "starting_structure": "a calculated one from the Alexandria database"}, "values": {"band_gap_eV": 4.58, "gap_type": "direct", "valence_top_at": "R", "conduction_bottom_at": "R", "least_direct_gap_eV": 4.58, "band_gap_with_spin_orbit_eV": 4.29, "least_direct_gap_with_spin_orbit_eV": 4.29}, "ground_state": {"method": "r²SCAN+rVV10", "program": "dft", "energy_above_hull_meV_per_atom": 60, "band_gap_eV": 3.89, "band_gap_with_spin_orbit_eV": 3.6, "magnetic_order": "none"}, "run_times": {"this_property": ["HSE06 single point with band energies, 2 runs (9 atoms, 16 k-points): 10 s (bands at 2 k-points) and 10 s (bands at 1 k-point) on 16 vCPUs (Intel Xeon).", "HSE06+SOC single point with band energies (9 atoms, 16 k-points, bands at 1 k-point): 53 s on 16 vCPUs (Intel Xeon).", "Together these used 19 vCPU-minutes."]}}